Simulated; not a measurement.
{"property": "capture of carriers at a defect's level", "host": "monoclinic HfO₂", "formula": "HfO2", "space_group": "P2_1/c", "defect": "F on a site of O next to Nb on a site of Hf", "symbol": "F_O–Nb_Hf", "level": "(+1/0)", "lies_on": "site 2 of O's 2 kinds (3 Hf at a mean 2.08 Å in the crystal)", "series": ["Capture at the levels of F_O–Nb_Hf in monoclinic HfO₂", "Capture at the (+1/0) level of F_O in monoclinic HfO₂, alone and with a neighbouring defect", "Capture at the (+1/0) level of Nb_Hf in monoclinic HfO₂, alone and with a neighbouring defect"], "method": "Every value is calculated by DFT, and not measured, in our plane-wave PAW DFT code. Each is under its method's name: the screened hybrid HSE06; DD-r²SCAN, which is r²SCAN with a share of 1/ε∞ = 0.22 of unscreened exact exchange; the middle-range hybrid HISS; or plain r²SCAN, whose gap is too narrow. The cell has 144 sites, on r²SCAN's lattice, with one mean-value k-point and smooth cutoffs centred on 510 eV (HSE06 and HISS) and 570 eV (DD-r²SCAN and r²SCAN). Each charge's start came from a search of many sites, shapes and spins in r²SCAN and HSE06, on an earlier build. HSE06 relaxed those starts. To find two states that a downhill path joins, one charge's structure is then given the other charge and relaxed. Each method relaxed both states at those spins, and followed each along the line through the minima, with closed shells kept unpolarised. Lower electronic states were searched for at both minima's structures, and not at the other points. The points take a looser SCF tolerance than the default, which moved a test's energy by under 0.2 meV. Where the carrier leaves its orbital on the defect, the difference of the two curves is extended as a straight line. Levels have Kumagai and Oba's correction (Phys. Rev. B 89, 195205), and count from that method's own band edges. The ions beyond the cell are added, as a second vibration that a point charge displaces, to the relaxation energies, Huang–Rhys factors, light, barriers and cross-sections. Cross-sections follow Alkauskas, Yan and Van de Walle (Phys. Rev. B 90, 075202), on each method's anharmonic curves. All take HSE06's electron–phonon coupling with the bands within 26 meV of the edge, uncorrected for the cell's charge, and a point charge's Sommerfeld factor at HSE06's harmonic mean mass. That analysis is by our own code. There is no spin–orbit coupling, dispersion term, vibrational entropy or narrowing of the gap by vibrations.", "lab_check": {"result": "This kind missed most of the marks that were set before it was compared with measurements. Only its levels passed. The figures are HSE06's, mostly for Si, Ge and GaN, and no gate oxide or silicon nitride was checked.", "levels": "Passed in HSE06 and DD-r²SCAN, and missed in the other two. 55 of 57 were found, and missed by 0.13 eV on average (10% of the gap), and by up to 0.67. DD-r²SCAN's missed by 0.13, HISS's by 0.18 and r²SCAN's by 0.28. Differences within a host missed by 0.14 eV, which is 90% of their mean size, though those over 0.2 eV had the right sign in 93% of pairs. The only three in oxides (Ga₂O₃ and ZnO) were all about 0.4 eV too shallow (34 to 71% of their depth). HSE06's gaps of GaN and AlN are 8% too narrow, and the other hybrids' 5 to 16% too wide. Oxides' gaps may be further off.", "relaxation_energies": "Missed. 20 were too large by 0.17 eV on average (53% of the measured mean), as an offset and not a factor, and the other hybrids' were larger still. In GaN about 0.07 eV of that comes from how the measured ones are defined. Changes within a host were good to 28%, and those over 0.1 eV had the right sign in 96% of pairs. Ten phonon energies were 37% too low, largely as they leave out the ions beyond the cell.", "light": "Missed. All 16 energies were too low, by 0.45 eV on average (17%; DD-r²SCAN's missed by 12% and HISS's by 11%) and by up to 1.3 in ZnO, though changes over 0.2 eV within a host all had the right sign. Ten widths in GaN were within 11% on average, but their order was unreliable.", "cross_sections": "Missed badly. 30 of 44 got a value. The 16 that release under three times their relaxation energy were off by a median factor of 10, and by up to 10⁵. The other 14 were off by a median factor of about 6,000, and by up to 10¹⁰ or more, nearly all too low, as were all 7 at attractive centres.", "barriers": "Missed. The cross-sections' own had a value for only 11, which missed by 0.02 eV on average, or as much as their size. Of the 16 classical barriers on the curves, 8 were under 0.1 eV, and the rest were 0.12 to 2.3 eV. So a high barrier or a small cross-section here doesn't show that the real capture is slow."}, "known_error": "A random sample, of 69 levels of 25 defects, was repeated in HSE06 in a cell about twice as large, at one k-point. In gaps over 2 eV the levels moved by 0.3% of the gap on average, the relaxation energies by 1.5% of their mean and the barriers by 5% of theirs. In narrower gaps those were 1.3%, 7% and 27%, the last mostly in a few cases. Cross-sections typically moved under twofold, but at worst by over 10⁵ (in Ge). By the later, fuller set of those repeats, about one in nine distances between the minima, and one in seven Huang–Rhys factors, moved by 10% or more. Searching 26 crossings in all coordinates changed their barriers by about 20% of their mean, and lowered 5 by over 0.1 eV. In a small cell, VASP's HSE06 repeated 172 sums of the two relaxation energies to 0.3% of their mean in the wider gaps, and to 0.5% in the narrower. In one more it ended in another electronic state, and was 55% higher. A barrier that rests on an extended curve is rough. Searching 61 defects again, with three times the random moves, found a lower state at 7 of their 183 stable charges (4%).", "definitions": "Q is the mass-weighted distance along the straight line from the higher charge's minimum (x = 0) to the lower's (x = 1). A charge's relaxation energy is its energy at the other's structure above its own minimum. Its phonon energy is from the cell's curvature along Q about that minimum, and its Huang–Rhys factor counts the phonons in its relaxation. A barrier on the curves is the least classical energy at which the two states meet, with the carrier at its band's edge. Tunnelling or a crossing off the line can make a real activation energy far lower, and a repulsive centre's field adds to it. Marcus's is (released − λ)²/4λ, for the mean relaxation energy λ, where the two are within twofold. A capture is inverted if it releases more than the final charge's relaxation energy. Light's energies are vertical ones, between the level and that band's edge. They're given where they lie in the gap and both charges keep the carrier on the defect, and don't show that it glows. A width is at half height, for a Gaussian. It takes one vibration along the line for all those in the cell, and so is narrower than they would give wherever soft and stiff ones both take part. A cross-section is for direct capture by many phonons alone, into one final structure, and is the coefficient over √(3kT/m), with the density-of-states mass. It leaves out capture through excited or hydrogen-like states, other vibrations, Auger capture and light, so a real one can be far larger. The carrier is taken to be in its band, though many oxides trap holes by themselves. A host's atom between the sites, with an empty site beside it, has sometimes just swung aside by about 1 Å, with its bonds whole. A small v is a vacancy.", "notes_with_values_in_HSE06_unless_they_name_another_method": ["In this host HSE06 traps a hole with no defect, about 0.11 eV from its band's edge. So a defect binds one only by as much as its level is deeper than that."], "band_gap_eV": {"HSE06": 5.72, "DD-r²SCAN": 6.58, "HISS": 6.58, "r²SCAN": 4.59}, "level_above_valence_band_eV": {"HSE06": 4.1, "DD-r²SCAN": 4.43, "HISS": 4.59, "r²SCAN": 3.35}, "distance_between_the_minima_u½Å": {"HSE06": 1.49, "DD-r²SCAN": 1.47, "HISS": 1.45, "r²SCAN": 1.49}, "longest_move_of_an_atom_Å": {"HSE06": 0.1, "DD-r²SCAN": 0.1, "HISS": 0.1, "r²SCAN": 0.09}, "part_of_each_relaxation_energy_from_ions_beyond_the_cell_eV": 0.28, "states": [{"charge": 1, "net_spin_μB": 1, "structure_in_HSE06": "One F lies on a 3-fold site of O, with 2 Hf at 2.13 to 2.25 Å, 1 Nb at 2.22 Å and 5 O at 2.48 to 2.75 Å. One Nb lies on a 7-fold site of Hf, with 6 O at 1.99 to 2.20 Å and 1 F at 2.22 Å. Those two atoms are 2.22 Å apart.", "relaxation_energy_eV": {"HSE06": 0.95, "DD-r²SCAN": 0.99, "HISS": 1.04, "r²SCAN": 0.87}, "phonon_energy_meV": {"HSE06": 51, "DD-r²SCAN": 54, "HISS": 56, "r²SCAN": 48}, "Huang_Rhys_factor": {"HSE06": 16.0, "DD-r²SCAN": 17.0, "HISS": 17.0, "r²SCAN": 16.0}}, {"charge": 0, "net_spin_μB": 2, "structure_in_HSE06": "One F lies on a 3-fold site of O, with 2 Hf at 2.12 to 2.23 Å, 1 Nb at 2.21 Å and 3 O at 2.50 to 2.74 Å. One Nb lies on a 7-fold site of Hf, with 6 O at 2.09 to 2.27 Å and 1 F at 2.21 Å. Those two atoms are 2.21 Å apart.", "relaxation_energy_eV": {"HSE06": 0.94, "DD-r²SCAN": 0.99, "HISS": 1.04, "r²SCAN": 0.84}, "phonon_energy_meV": {"HSE06": 49, "DD-r²SCAN": 52, "HISS": 54, "r²SCAN": 46}, "Huang_Rhys_factor": {"HSE06": 17.0, "DD-r²SCAN": 17.0, "HISS": 17.0, "r²SCAN": 15.0}}], "electron_capture": {"reaction": "F_O–Nb_Hf(+1) + e⁻ → F_O–Nb_Hf(0)", "centre": "attractive", "energy_released_eV": {"HSE06": 1.62, "DD-r²SCAN": 2.15, "HISS": 1.99, "r²SCAN": 1.23}, "barrier_rests_on_an_extended_curve_in": "DD-r²SCAN and r²SCAN", "barrier_on_the_curves_eV": {"r²SCAN": 0.05}, "Marcus's_barrier_eV": {"HSE06": 0.12, "DD-r²SCAN": 0.33, "HISS": 0.22, "r²SCAN": 0.04}, "emitted_light_eV": {"HSE06": 0.68, "DD-r²SCAN": 1.15, "HISS": 0.95, "r²SCAN": 0.39}, "its_width_at_0_K_eV": {"DD-r²SCAN": 0.58, "HISS": 0.6}, "absorbed_light_that_frees_the_carrier_eV": {"HSE06": 2.57, "DD-r²SCAN": 3.14, "HISS": 3.03, "r²SCAN": 2.1}, "doubts_on_the_cross_section": "An attractive centre often captures much faster through its hydrogen-like states. A value over 2.7e-14 cm² passes what s-wave scattering allows at 300 K, so it only shows that the capture is very fast.", "direct_multiphonon_cross_section_at_300_K_cm²": {"HSE06": 7.6e-15, "DD-r²SCAN": 1.1e-16, "HISS": 1.1e-15, "r²SCAN": 4.2e-14}, "its_range_among_the_hybrids_in_decades": 1.8, "in_HSE06": {"coupling_eV_per_u½Å": 0.042, "coupling_taken_at": "F_O–Nb_Hf(0)", "Sommerfeld_factor_at_300_K": 10.0, "coefficient_at_300_K_cm³_per_s": 7.1e-08, "cross_section_cm²": {"150 K": 1e-14, "450 K": 7.9e-15}, "its_activation_energy_near_300_K_eV": 0.0}}, "hole_capture": {"reaction": "F_O–Nb_Hf(0) + h⁺ → F_O–Nb_Hf(+1)", "centre": "neutral", "energy_released_eV": {"HSE06": 4.1, "DD-r²SCAN": 4.43, "HISS": 4.59, "r²SCAN": 3.35}, "barrier_rests_on_an_extended_curve_in": "HSE06, DD-r²SCAN, HISS and r²SCAN", "barrier_on_the_curves_eV": {"HSE06": "over 2.5", "DD-r²SCAN": "over 2.5", "HISS": "over 2.5"}, "Marcus's_barrier_eV": {"HSE06": "over 2.5", "DD-r²SCAN": "over 2.5", "HISS": "over 2.5", "r²SCAN": 1.82}, "emitted_light_eV": {"HSE06": 3.15, "DD-r²SCAN": 3.44, "HISS": 3.55, "r²SCAN": 2.48}, "its_width_at_0_K_eV": {"HSE06": 0.56, "DD-r²SCAN": 0.57, "HISS": 0.59, "r²SCAN": 0.53}, "absorbed_light_that_frees_the_carrier_eV": {"HSE06": 5.04, "DD-r²SCAN": 5.43, "HISS": 5.63, "r²SCAN": 4.19}, "doubts_on_the_cross_section": "In HSE06 the capture releases over three times its relaxation energy, where one vibration gives far too little, and other routes usually take over.", "direct_multiphonon_cross_section_at_300_K_cm²": {"HSE06": "under 1e-24", "DD-r²SCAN": "under 1e-24", "HISS": "under 1e-24", "r²SCAN": "under 1e-24"}, "in_HSE06": {"coupling_eV_per_u½Å": 0.006, "coupling_taken_at": "F_O–Nb_Hf(+1)", "Sommerfeld_factor_at_300_K": 1.0}}, "agreement_between_methods": {"the_level_lies": {"in the gap's upper half": "HSE06, DD-r²SCAN, HISS and r²SCAN"}, "the_lower_barrier_on_the_curves_is": {"the electron's": "HSE06, DD-r²SCAN, HISS and r²SCAN"}, "the_electron's_capture_is": {"inverted": "HSE06, DD-r²SCAN, HISS and r²SCAN"}, "the_hole's_capture_is": {"inverted": "HSE06, DD-r²SCAN, HISS and r²SCAN"}, "range_of_λ_among_the_hybrids_as_percent_of_its_mean": 9}, "atoms_in_HSE06": {"orbital_that_takes_the_carrier": "By Löwdin's projections at x = 0.5 and one k-point, which can make like atoms differ, it has 77% on Nb1 (mostly d), and 1% on the half of the atoms that is furthest from the defect.", "bonds_and_near_distances_that_change_most_Å_from_+1_to_0": ["O4–Nb1 2.094 → 2.195", "O1–Nb1 1.987 → 2.085", "O2–Nb1 2.073 → 2.168", "Hf4–O4 2.256 → 2.168", "Hf3–O1 2.094 → 2.019", "O5–Nb1 2.140 → 2.204"], "columns": "atom | place at x = 0, in Å from the defect's middle | move to x = 1, in Å | moments at x = 0 and 1, in μB | Bader charges likewise", "nearest_atoms": ["F1 | 0.67 0.79 -0.39 | -0.01 0.02 -0.02 | 0.02 0.04 | -0.81 -0.81", "Nb1 | -0.67 -0.79 0.39 | -0.01 0.04 0.00 | 0.79 1.52 | 2.58 2.13", "O1 | 1.09 -1.71 0.57 | 0.03 -0.08 0.04 | 0.02 0.04 | -1.31 -1.34", "O2 | -1.67 -2.23 1.51 | -0.04 -0.04 0.03 | 0.03 0.04 | -1.37 -1.39", "O3 | 0.16 0.00 2.13 | 0.00 0.01 0.05 | 0.02 0.03 | -1.33 -1.34", "O4 | -1.28 -2.16 -1.08 | 0.02 -0.05 -0.06 | 0.02 0.05 | -1.38 -1.40", "Hf1 | 2.42 1.97 -0.11 | -0.01 0.00 0.00 | 0.00 0.00 | 2.78 2.77", "O5 | -2.18 0.41 1.31 | -0.07 0.04 0.05 | 0.03 0.04 | -1.38 -1.40", "O6 | -1.61 0.33 -1.26 | -0.06 0.04 -0.05 | 0.01 0.03 | -1.38 -1.40", "Hf2 | -0.18 1.51 -2.35 | -0.01 -0.01 -0.01 | 0.01 0.01 | 2.79 2.78", "O7 | 1.56 2.55 -1.97 | 0.00 0.00 0.00 | 0.00 0.00 | -1.36 -1.37", "O8 | 1.01 -0.01 -2.99 | 0.00 0.00 0.00 | 0.00 0.00 | -1.36 -1.36", "Hf3 | 2.29 -3.27 -0.13 | -0.01 0.00 0.01 | 0.01 0.02 | 2.78 2.76", "Hf4 | -0.16 -3.70 -2.29 | -0.01 0.01 0.00 | 0.00 0.01 | 2.77 2.77"]}, "curves_in_HSE06": {"columns": "x | Q in u½Å | the cell's energy in eV above its own minimum, of F_O–Nb_Hf(+1) | of F_O–Nb_Hf(0). Brackets mark a point that the curve leaves out, as one charge's electrons are changing their state there or before it, and a dash one that wasn't obtained.", "points": ["-1.86 | -2.77 | 2.605 | –", "-1.38 | -2.05 | 1.407 | –", "-0.91 | -1.36 | 0.608 | (2.147)", "-0.45 | -0.67 | 0.145 | 1.378", "0.00 | 0.00 | 0.000 | 0.659", "0.25 | 0.37 | 0.043 | 0.370", "0.50 | 0.75 | 0.171 | 0.164", "0.75 | 1.12 | 0.380 | 0.041", "1.00 | 1.49 | 0.668 | 0.000", "1.46 | 2.18 | 1.399 | 0.138", "1.97 | 2.93 | 2.472 | 0.596", "2.49 | 3.71 | (3.872) | 1.395", "3.04 | 4.53 | – | 2.595"]}, "host_crystal": {"primitive_cell_Å": ["5.1136 0.0000 -0.0068", "0.0000 5.1816 0.0000", "-0.8647 0.0000 5.2237"], "supercell_matrix": [[-1, 2, -1], [1, 2, 1], [2, -1, -1]], "nearest_image_Å": 12.4, "means_over_directions_in_r²SCAN": {"optical_permittivity": 4.55, "static_permittivity": 17.6, "mean_longitudinal_optical_phonon_meV": 83}, "masses_of_one_band_and_valley_in_HSE06": {"electron": {"density_of_states": 1.6, "harmonic_mean": 1.3}, "hole": {"density_of_states": 3.1, "harmonic_mean": 2.7}}}, "run_times": ["HSE06 relaxation and search for lower electronic states in our DFT code, 3 runs (144 atoms): 42 to 92 s each on one H100.", "HSE06 in our DFT code: both charges' relaxations, the points of both curves, and the searches for lower electronic states (144 atoms): 333 s on one H100.", "HSE06 relaxation of the perfect supercell, and band edges in the primitive cell, in our DFT code (144 atoms): 19 s on one H200.", "HSE06 electron–phonon couplings with the band edges in our DFT code (144 atoms): 238 s on one H100.", "DD-r²SCAN in our DFT code: both charges' relaxations, the points of both curves, and the searches for lower electronic states (144 atoms): 497 s on one H100.", "DD-r²SCAN relaxation of the perfect supercell, and band edges in the primitive cell, in our DFT code (144 atoms): 26 s on one H200.", "HISS in our DFT code: both charges' relaxations, the points of both curves, and the searches for lower electronic states (144 atoms): 430 s on one H100.", "HISS relaxation of the perfect supercell, and band edges in the primitive cell, in our DFT code (144 atoms): 49 s on one H200.", "r²SCAN in our DFT code: both charges' relaxations, the points of both curves, and the searches for lower electronic states (144 atoms): 1,935 s on 32 vCPUs (AMD EPYC 9755).", "r²SCAN relaxation of the perfect supercell, and band edges in the primitive cell, in our DFT code (144 atoms): 21 s on 32 vCPUs (AMD EPYC)."]}